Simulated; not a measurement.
{"formula": "NaCrSi2O6", "space_group": "C2/c", "property": "relaxed structure and ground state", "method": {"name": "LAK", "program": "VASP 6.6.1", "in_general": "The crystal is relaxed with density functional theory in VASP, a plane-wave PAW code, using LAK, a meta-GGA functional, with spin. DFT starts from a learned potential's guess (PET-MAD or PET-OMat) where that lies near the starting structure, and from the starting structure too where the guess goes far. A few collinear magnetic orders are tried wherever a moment survives, and the relaxation keeps the starting symmetry unless such an order lowers it. All this is at 0 K, for perfectly ordered crystals, without zero-point energy, spin–orbit coupling, a Hubbard U or long-range dispersion forces. VASP gives the energies, forces and stresses, and our own optimiser moves the atoms and the cell, with the stress corrected for the finite cutoff."}, "caution": "Some of these results are doubtful; see the notes after them.", "values": {"volume_Å3_per_atom": 10.59, "density_g_per_cm3": 3.56, "formation_energy_eV_per_atom": -2.813, "band_gap_eV": 3.26, "least_direct_gap_eV": 3.35, "magnetic_order": "ferromagnetic", "net_spin_moment_μB_per_formula_unit": 3.0, "largest_atomic_spin_moment_μB": 2.43}, "structure": {"cell": {"a": 9.625, "b": 8.737, "c": 5.296, "beta": 107.89}, "sites": [["Na", "4e", 0, 0.2021, 0.25], ["Cr", "4e", 0, 0.5934, 0.25], ["Si", "8f", 0.2066, 0.0908, 0.7606], ["O", "8f", 0.1151, 0.4201, 0.1394], ["O", "8f", 0.1388, 0.2576, 0.6925], ["O", "8f", 0.1463, 0.0081, 0.9838]], "relaxed_in": "LAK", "starting_structure": "a measured one from the Crystallography Open Database", "before_relaxation": {"space_group": "C2/c", "cell": {"a": 9.572, "b": 8.709, "c": 5.268, "beta": 107.5}, "sites": [["Na", "4e", 0, 0.2001, 0.25], ["Cr", "4e", 0, 0.5923, 0.25], ["Si", "8f", 0.2074, 0.0918, 0.7657], ["O", "8f", 0.1137, 0.4216, 0.1366], ["O", "8f", 0.1395, 0.2589, 0.6967], ["O", "8f", 0.1471, 0.0095, 0.9908]]}}, "measured": ["Measured at an unlisted temperature: a = 9.572 Å, b = 8.709 Å, c = 5.268 Å and β = 107.50° (Origlieri et al., American Mineralogist 88, 1025, 2003; COD 9003044). The relaxed volume is 1.2% larger. In the measured cell, the relaxed fractional coordinates put every atom within 0.04 Å of its measured place."], "notes_on_the_results": {"notes": ["Relaxed NaCrSi₂O₆: space group C2/c, 20 atoms in the primitive cell, 10.59 Å³ per atom, 3.56 g/cm³", "Neighbours: Na has 8 O (6 at 2.36 to 2.41 and 2 at 2.84 Å). Cr has 6 O (2 at 1.95, 2 at 2.02 and 2 at 2.06 Å) [CrO₆ octahedron, angles 81 to 97°]. Si has 4 O (1 at 1.59, 2 at 1.64 and 1 at 1.65 Å) [SiO₄ tetrahedron, angles 106 to 116°]. O1 has 1 Si at 1.64 Å, 2 Cr at 2.02 and 2.06 Å and 1 Na at 2.37 Å. O2 has 1 Si at 1.59 Å, 1 Cr at 1.95 Å (Si–O–Cr 146°) and 1 Na at 2.36 Å. O3 has 2 Si at 1.64 and 1.65 Å (140° apart) and 2 Na at 2.41 and 2.84 Å. The shortest Na–Si distance is 2.98 Å, Si–Si 3.09 Å, Cr–Cr 3.11 Å, Cr–Si 3.19 Å and Na–Cr 3.19 Å.", "Formation energy: −2.813 eV per atom, from bcc Na (space group Im-3m), antiferromagnetic bcc Cr (space group Im-3m), Si (space group Fd-3m) and O₂ molecules.", "Magnetism: undecided, since the lowest states are too close to rank with confidence. One has opposed spins and no net moment, and the results here are for another, which is ferromagnetic, with a net moment of 3.00 μB per formula unit (μ₀M = 0.330 T). The moments within atomic spheres, whose radii are about 0.4 of each atom's shortest bond and so grow with it, are Cr 2.43 μB.", "This is the lowest state found from 11 collinear starts. On the structure relaxed from parallel spins, rougher runs with fewer k-points give the states these energies in meV per Cr, by the share of Cr–Cr pairs that are opposed: half at 3.11 Å and half at 5.46 Å, −10.0; none at 3.11 Å and all at 5.46 Å, −5.0; half at 3.11 Å and all at 5.46 Å, −4.3; half at 3.11 Å and none at 5.46 Å, −4.2; all at 3.11 Å and none at 5.46 Å, −2.2; parallel, 0. With the full k-points, and relaxed only where that promised a gain, the best other state lies 1.1 meV per Cr higher. The gap depends on the order: in LAK and on the same k-points, the other state, with opposed spins and no net moment, has a gap that is 0.22 eV wider. The list leaves out further states, from −3.2 up.", "The rougher runs and the final ones disagree by far more than their k-points explain, so they probably reached different fillings of the orbitals. So the differences from parallel spins in the list aren't couplings of the spins and aren't counted as such, and the order is in doubt.", "Band gap (LAK): 3.26 eV, indirect, from the zone-boundary point k = (0.5, 0.5, 0) to a point near k = (0.04, 0, −0.44). Both edges belong to the majority spin. The least direct gap within one spin is 3.35 eV, at a point near k = (0.01, 0.04, 0.41). Here k is in the reciprocal axes of the conventional cell."], "on_the_method": {"caveats": ["The rougher runs and the final ones disagree by far more than their k-points explain, so they probably reached different fillings of the orbitals. So the differences from parallel spins in the list aren't couplings of the spins and aren't counted as such, and the order is in doubt."]}}, "run_times": {"this_calculation": ["VASP, LAK single point, 7 runs (20 atoms, light settings): from 6.2 min (24 k-points, spin-polarised) to 12 min (24 k-points) on 4 vCPUs (Intel Xeon), summing to 55 min.", "VASP, LAK single point, 12 runs (spin-polarised): from 4.9 min (40 atoms, 12 k-points, light settings) to 70 min (40 atoms, 48 k-points) on 16 vCPUs, summing to 3.2 h.", "The learned potential PET-OMat, finite-difference Hessian to precondition DFT's relaxation (20 atoms): 12 s on 4 vCPUs (Intel Xeon).", "VASP, LAK relaxation (20 atoms, 30 k-points, spin-polarised, 4 steps): 15 min on 16 vCPUs (AMD EPYC).", "VASP, LAK single point with band energies (20 atoms, 96 k-points, bands at 205 k-points, spin-polarised): 39 min on 16 vCPUs (AMD EPYC).", "Together these used 70 vCPU-hours."]}}